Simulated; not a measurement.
{"formula": "RhPd2PtGa2", "space_group": "Pmc2_1", "property": "plasma frequency and Fermi velocity", "method": {"name": "r²SCAN", "program": "The DFT code and BoltzTraP2 26.3.1", "known_error": "In our tests on 28 metals, its plasma frequencies missed the measured ones by 13% in the median and were mostly too high, most of all in the magnets Fe and FeSn, at 1.7 and 2.6 times the measured."}, "notes": ["BoltzTraP2 interpolated the bands from 525 irreducible k-points. The sums over the Fermi surface are at 300 K, without spin–orbit coupling. The plasma frequency is Drude's, unscreened. All electrons are taken to have one mean free path λ, which isn't calculated. Correlations that make electrons heavier are left out."], "structure": {"cell": {"a": 4.074, "b": 7.74, "c": 5.497}, "sites": [["Rh", "2a", 0, 0.0361, 0], ["Pd", "2a", 0, 0.3204, 0.3679], ["Pd", "2b", 0.5, 0.4607, 0.0701], ["Pt", "2b", 0.5, 0.1826, 0.6986], ["Ga", "2a", 0, 0.347, 0.8392], ["Ga", "2b", 0.5, 0.1418, 0.235]], "relaxed_in": "r²SCAN", "starting_structure": "a calculated one from the Alexandria database"}, "values": {"plasma_frequency_eV": 3.47, "rms_fermi_velocity_1e5_m_per_s": 4.33, "resistivity_times_mean_free_path_1e-16_ohm_m2": 19.3, "lowest_plasma_frequency_eV": 2.72, "highest_plasma_frequency_eV": 4.46, "resistivity_times_mean_free_path_along_best_axis_1e-16_ohm_m2": 12.7, "resistivity_times_mean_free_path_along_worst_axis_1e-16_ohm_m2": 26.1}, "ground_state": {"method": "r²SCAN", "program": "dft", "energy_above_hull_meV_per_atom": 3, "magnetic_order": "none"}, "notes_on_the_results": {"notes": ["The plasma frequency is 4.46 eV along b, 2.99 along a and 2.72 along c, with a root mean square of 3.47. On their own k-mesh, these sums have 0.36 states per eV and atom at the Fermi level.", "The resistivity times λ is 12.7 × 10⁻¹⁶ Ω m² along b, 25.9 along a and 26.1 along c, with a harmonic mean of 19.3."]}, "run_times": {"this_property": ["r²SCAN single point with band energies, 5 runs (12 atoms, 280 k-points): from 14 s (bands at 84 k-points) to 82 s (bands at 525 k-points) on 16 vCPUs, summing to 3.2 min.", "BoltzTraP2, band interpolation and Boltzmann transport, 3 runs (12 atoms): from 5 s (6 bands, 84 irreducible k-points) to 6 s (7 bands, 525 irreducible k-points) on 4 vCPUs (AMD EPYC), summing to 16 s.", "Together these used 52 vCPU-minutes."]}}